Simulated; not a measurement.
{"formula": "Ca(N3)2·2H2O", "space_group": "P2_1/c", "property": "band gap", "method": {"name": "HSE06, without phonons or spin–orbit coupling, but for the values that name the coupling", "program": "dft", "known_error": "In our tests on crystals other than halides to which it gave 4 to 6 eV, HSE06 missed 14 measured band gaps by 0.4 eV on average, nearly always too narrow, and 28 edges of absorption by as much, either way."}, "notes": ["HSE06's band edges were sought on its k-mesh, at points where the ground state's bands lie at or near their edges, and where its own levels pointed to a narrower gap. So a place that symmetry doesn't fix is usually taken from those bands, and is only rough.", "Coordinates of k are in the reciprocal axes of the conventional cell.", "The remaining notes are on the crystal's structure and ground state.", "r²SCAN makes azides too stable beside N₂. So an azide can seem stable though the real one would release energy by giving off N₂."], "values": {"band_gap_eV": 5.62, "gap_type": "indirect", "valence_top_at": "zone-boundary point k = (0.5, 0, 0)", "conduction_bottom_at": "near k = (0, 0.28, 0)", "least_direct_gap_eV": 5.68, "least_direct_gap_at": "Γ", "band_gap_with_spin_orbit_eV": 5.62}, "structure": {"cell": {"a": 7.819, "b": 6.017, "c": 11.688, "beta": 111.74}, "sites": [["Ca", "4e", 0.1693, 0.2465, 0.4879], ["O", "4e", 0.0111, 0.0883, 0.6168], ["O", "4e", 0.1361, 0.5822, 0.6108], ["N", "4e", 0.2015, 0.5727, 0.3546], ["N", "4e", 0.3214, 0.1124, 0.3404], ["N", "4e", 0.3599, 0.6027, 0.373], ["N", "4e", 0.3583, 0.5846, 0.0992], ["N", "4e", 0.4816, 0.1003, 0.3707], ["N", "4e", 0.486, 0.1261, 0.1093], ["H", "4e", 0.0743, 0.7013, 0.8718], ["H", "4e", 0.0898, 0.0423, 0.7012], ["H", "4e", 0.1881, 0.5215, 0.6952], ["H", "4e", 0.229, 0.6942, 0.6089]], "relaxed_in": "r²SCAN+rVV10", "starting_structure": "a measured one from the Crystallography Open Database"}, "ground_state": {"method": "r²SCAN+rVV10", "program": "dft", "energy_above_hull_meV_per_atom": 239, "band_gap_eV": 4.65, "magnetic_order": "none"}, "notes_on_the_results": {"notes": ["Spin–orbit coupling doesn't change the gap in r²SCAN on this structure, and so is taken not to change HSE06's."]}, "run_times": {"this_property": ["HSE06 single point with band energies (52 atoms, 12 k-points, bands at 9 k-points): 32 s on 16 vCPUs (AMD EPYC).", "r²SCAN single point, 2 runs (52 atoms): 8 s (24 k-points) and 9 s (72 k-points) on 16 vCPUs (AMD EPYC).", "r²SCAN single point with band energies, 3 runs (52 atoms, 24 k-points): from 11 s (bands at 10 k-points) to 24 s (bands at 65 k-points) on 16 vCPUs (AMD EPYC), summing to 57 s.", "r²SCAN+SOC single point with band energies (52 atoms, 24 k-points, with a search for the band edges over many further k-points): 28 s on 16 vCPUs (AMD EPYC).", "Together these used 36 vCPU-minutes.", "Of these, the runs added for a study of the band edges with spin–orbit coupling (methods run: r²SCAN, r²SCAN+SOC) used 27 vCPU-minutes.", "A calculation may also rest on runs that weren't added for it."]}}